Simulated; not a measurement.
{"formula": "Sr2GaGeN", "space_group": "P2_1/m", "property": "elastic stiffness", "method": {"name": "r²SCAN, from the stresses under strains of about 1% with the atoms relaxed, at 0 K", "program": "dft", "known_error": "In our tests of r²SCAN on semiconductors and insulators without moments, the bulk modulus was typically 6% from the measured one (167 crystals), and the shear modulus 4%, mostly too high (57)."}, "notes": ["The constants are the independent ones, in Voigt's notation, with x along a and y in the plane of a and b.", "The first three moduli are a polycrystal's, as Hill's means of Reuss's and Voigt's bounds, and they give the sound speeds and the Debye temperature. The hydrostatic bulk modulus is a single crystal's, in the limit of zero pressure. The minimum conductivity is Cahill's estimate of what vibrations alone would carry in the same solid fully disordered, at high temperature, and isn't the crystal's.", "An elastically stable crystal can still have unstable vibrations."], "caution": "The crystal's structure or ground state is in some doubt; see the notes after the results.", "structure": {"cell": {"a": 6.915, "b": 4.065, "c": 8.772, "beta": 108.63}, "sites": [["Sr", "2e", 0.1871, 0.25, 0.3776], ["Sr", "2e", 0.2016, 0.25, 0.9661], ["Ga", "2e", 0.5351, 0.25, 0.7533], ["Ge", "2e", 0.6747, 0.25, 0.2987], ["N", "2e", 0.8224, 0.25, 0.8293]], "relaxed_in": "r²SCAN", "starting_structure": "a calculated one from the Materials Project"}, "values": {"bulk_modulus_GPa": 53.2, "shear_modulus_GPa": 36.5, "young_modulus_GPa": 89.2, "poisson_ratio": 0.22, "elastically_stable": true, "elastic_constants_GPa": {"C11": 109, "C12": 26.3, "C13": 32.2, "C22": 139, "C23": 19.6, "C33": 87.1, "C44": 32.9, "C55": 34.8, "C66": 34.5, "C15": 4.5, "C25": 2.1, "C35": 11.0, "C46": 4.0}, "density_g_per_cm3": 4.71, "hydrostatic_bulk_modulus_GPa": 51.8, "bulk_modulus_bounds_GPa": [51.8, 54.5], "shear_modulus_bounds_GPa": [35.5, 37.5], "universal_anisotropy_index": 0.34, "bulk_over_shear_modulus": 1.46, "young_moduli_along_x_y_z_GPa": [94.5, 130, 73.9], "linear_compressibilities_along_x_y_z_per_TPa": [5.52, 4.98, 8.8], "longitudinal_sound_speed_km_per_s": 4.65, "transverse_sound_speed_km_per_s": 2.78, "mean_sound_speed_km_per_s": 3.08, "debye_temperature_K": 321, "minimum_lattice_thermal_conductivity_W_per_m_K": 0.7}, "ground_state": {"method": "r²SCAN", "program": "dft", "energy_above_hull_meV_per_atom": 0, "magnetic_order": "none"}, "notes_on_the_results": {"notes": ["The remaining notes are on the crystal's structure and ground state.", "In r²SCAN, a gap as narrow as this crystal's is often half the real one, or less."]}, "run_times": {"this_property": ["r²SCAN relaxation in a fixed cell for the elastic constants, 8 runs (10 atoms, 882 k-points): from 95 s (6 steps) to 3.6 min (5 steps) on 16 vCPUs (AMD EPYC), summing to 19 min."]}}